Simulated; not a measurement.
{"formula": "SrV2F12", "space_group": "P-4m2", "property": "electric field gradients and quadrupole couplings", "method": {"name": "r²SCAN+rVV10", "program": "dft", "known_error": "In our tests on 74 crystals, 83 quadrupole couplings of various elements lay typically 10% from the measured ones, and within 25% four times in five, though small ones can be far off."}, "notes": ["The gradients are for atoms at rest. Vzz is the tensor's principal value of largest size. A coupling is the size of eQVzz/h, for the isotope's tabulated quadrupole moment Q (Stone, IAEA, INDC(NDS)-0833, 2021). A site's number counts its element's sites in the structure's order.", "The remaining notes are on the crystal's structure and ground state.", "The gap of a halide in r²SCAN+rVV10 is typically 25 to 35% too narrow, by our tests."], "caution": "Some of these results are doubtful; see the notes after them.", "structure": {"cell": {"a": 5.224, "c": 8.033}, "sites": [["Sr", "1a", 0, 0, 0], ["V", "2g", 0, 0.5, 0.2717], ["F", "2g", 0, 0.5, 0.033], ["F", "2g", 0, 0.5, 0.4843], ["F", "8l", 0.2343, 0.2582, 0.2469]], "relaxed_in": "r²SCAN+rVV10", "starting_structure": "a calculated one, made by putting other elements into a structure from the Materials Project or the Crystallography Open Database and relaxing it with the learned potential PET-OMat"}, "values": {"sites": {"Sr": {"Vzz_1e21_V_per_m2": 1.97, "asymmetry": 0.0, "isotope": "87Sr", "quadrupole_coupling_size_MHz": 14.5, "highest_NQR_line_MHz": 2.42}, "V": {"Vzz_1e21_V_per_m2": 1.59, "asymmetry": 0.99, "isotope": "51V", "quadrupole_coupling_size_MHz": 1.99, "highest_NQR_line_MHz": 0.382}, "F1": {"Vzz_1e21_V_per_m2": 7.55, "asymmetry": 0.71}, "F2": {"Vzz_1e21_V_per_m2": 4.44, "asymmetry": 0.12}, "F3": {"Vzz_1e21_V_per_m2": 6.56, "asymmetry": 0.37}}}, "ground_state": {"method": "r²SCAN+rVV10", "program": "dft", "energy_above_hull_meV_per_atom": 55, "magnetic_order": "none"}, "notes_on_the_results": {"notes": ["By Löwdin's projections, V's d orbitals hold 2.92 electrons, and dxy + dx²−y² − (dxz + dyz)/2 − dz² is −0.01, with z along the axis of Vzz. These counts move charge from anions to cations, so they compare only between sites with like neighbours, and to about 0.03 electron. A positive imbalance makes Vzz more positive, but uneven p orbitals, which aren't counted, often outweigh it.", "Where the asymmetry is near 1, Vzz's sign and axis say little.", "The remaining notes are on the crystal's structure and ground state.", "The crystal lies 55 meV per atom above another structure of this formula, one built by analogy with a form of MgCr₂F₁₂, in space group P-1."]}, "run_times": {"this_property": ["r²SCAN+rVV10 single point with electric field gradients (15 atoms, 245 k-points): 18 s on 4 vCPUs (AMD EPYC).", "r²SCAN+rVV10 single point (15 atoms, 245 k-points): 17 s on 4 vCPUs (AMD EPYC).", "Together these used 2.3 vCPU-minutes."]}}